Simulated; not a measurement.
{"formula": "Ba2Au4InSi3", "space_group": "P-4m2", "property": "optical response and colour of a metal", "method": {"name": "r²SCAN", "program": "dft", "known_error": "In our tests on 21 metals, its reflectance near 633 nm missed the measured one by 4 percentage points in the median, but by 19 to 28 in copper, TiN and AuAl₂, and in an earlier test by 38 in VN."}, "notes": ["The spectrum is that of independent particles, without local fields or spin–orbit coupling. The free electrons' damping isn't calculated, but taken as 0.1 eV. The transitions between bands are smeared by 0.1 eV, and their lifetimes, which would smooth peaks and dips, are left out.", "A reflectance is a flat surface's at normal incidence, and the colour is that of its mirror reflection in daylight. They and ε are means over polarisations. The film is free-standing and has that mean ε, and the sunlight is AM1.5G. The sphere is far smaller than the wavelength, and a value for a range is a mean over photon energy.", "r²SCAN puts the filled d bands of Au too high, so any transitions from them begin too low, in a true metal by some tenths of an eV.", "The lowest plasmon is taken as the first energy at which ε₁ rises through zero with an ε₂ under 2, or under 5 if that zero is sharp. The strongest peak of energy loss can lie far higher. Over 8 eV ε₁ often grazes zero, so the plasmon can be many eV wide, and another zero could have counted. Its energy hasn't been tested against measurement."], "values": {"unscreened_plasma_energy_of_free_electrons_eV": 4.97, "least_unscreened_plasma_energy_over_polarisations_eV": 4.39, "polarisation_of_plasmon_and_onset": "across c", "lowest_plasmon_eV": 11.97, "interband_onset_eV": null, "reflectance_percent": {"450 nm": 46, "550 nm": 53, "633 nm": 53, "650 nm": 54}, "permittivity_at_633_nm": {"ε1": -2.1, "ε2": 17}, "interband_ε2": {"0.5 eV": 57, "0.75 eV": 28, "1 eV": 21, "1.25 eV": 17, "1.5 eV": 15, "2 eV": 17, "3 eV": 10, "5 eV": 6.5}, "plasmonic_quality_−ε1/ε2_at_633_nm": 0.13, "colour_CIELAB": {"L*": 78, "a*": -1, "b*": 6, "C*": 7}, "sunlight_absorbed_by_an_opaque_piece_percent": 40, "daylight_through_a_10_nm_film_percent": 30, "width_of_hyperbolic_range_eV": 0.0, "absorption_of_a_small_sphere_in_water_um2_per_um3": {"400 to 700 nm": 21, "700 to 1350 nm": 7.2}, "mean_interband_ε2_from_800_to_2500_nm": 24}, "structure": {"cell": {"a": 4.567, "c": 10.757}, "sites": [["Ba", "2g", 0, 0.5, 0.2419], ["Au", "1a", 0, 0, 0], ["Au", "1b", 0.5, 0.5, 0], ["Au", "2g", 0, 0.5, 0.6436], ["In", "1c", 0.5, 0.5, 0.5], ["Si", "1d", 0, 0, 0.5], ["Si", "2g", 0, 0.5, 0.8803]], "relaxed_in": "r²SCAN", "starting_structure": "a calculated one from the Alexandria database"}, "ground_state": {"method": "r²SCAN", "program": "dft", "energy_above_hull_meV_per_atom": 61, "magnetic_order": "none"}, "notes_on_the_results": {"notes": ["The free electrons' plasma energy is 4.97 eV (5.2 across c and 4.4 along c). The plasmon is given for light polarised across c, where the crystal conducts best. That polarisation's ε₁ first rises through zero at 1.56 eV, but with an ε₂ of 18 that is too damped to count as a plasmon. The lowest zero that is sharp, or has little loss, is the plasmon at 11.97 eV.", "For light polarised across c, the ε₂ of the transitions between bands is already over 1 at 0.3 eV, the lowest energy that is looked at, so no onset is given. A clear window, in which it stays under 1 just above the plasmon, is looked for only where the plasmon lies under 5 eV.", "At 633 nm, depending on the polarisation, it reflects 56% across c and 49% along c, a contrast of 7 points.", "The absorption of a small sphere of it in water has no strong, clear peak between 0.5 and 5 eV, but rises to 62 μm² per μm³ by 5 eV. The sphere's plasmon needs ε₁ near −3.5 and a small ε₂.", "From 2.33 eV to 4.58 eV, ε₁ is negative for one polarisation and positive for another, and that is the widest of several such stretches. But to count as hyperbolic it has to be larger in size than ε₂ in both, and no such range is 0.05 eV wide. Within that stretch it comes nearest at 2.79 eV, where ε is −3.4 + 12i across c and 2.4 + 8.8i along c."]}, "run_times": {"this_property": ["r²SCAN single point with independent-particle optics (10 atoms, 256 k-points, 128-point k-mesh for the optics, 137 bands, k·p interpolation between the k-points): 2.0 min on 4 vCPUs (AMD EPYC)."]}}